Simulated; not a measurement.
{"formula": "Ba3Bi2O6", "space_group": "I4/mmm", "property": "Raman spectrum", "method": {"name": "harmonic modes at Γ, from force constants, Born charges and Raman tensors by perturbation theory in r²SCAN, with Placzek's formula for a powder's areas at 532 nm and 300 K, off resonance", "program": "The DFT code, with our own scripts for the modes, their symmetries and their areas", "known_error": "In our tests on 40 insulators, half of 110 measured Raman lines were met within 1.4%, and nine in ten within 7%; the line of largest area was the one that is measured strongest in 8 of 10 crystals (whose spectra we took from memory), and no efficiency was set against a measured one."}, "notes": ["Strongest means of largest area. Widths aren't calculated, and a narrow line may stand taller.", "Only a few kinds of bond are examined in naming a mode's motion, so it may also stretch others.", "Wavevectors q are in the reciprocal axes of the conventional cell.", "The vibrations are calculated without spin–orbit coupling, which can shift them with such heavy atoms."], "caution": "Some of these results are doubtful; see the notes after them.", "values": {"lines_allowed_by_symmetry": 10, "strongest_line_cm-1": 292, "strongest_line_percent_of_area": 57, "strongest_line_efficiency_1e-9_per_cm_per_sr": 3000, "total_efficiency_1e-9_per_cm_per_sr": 5300, "lines": [{"frequency_cm-1": 42, "symmetry": "Eg", "area_percent_of_strongest": null, "kinetic_energy_and_motion": "Ba 69%, Bi 26%"}, {"frequency_cm-1": 57, "symmetry": "Eg", "area_percent_of_strongest": "<1", "kinetic_energy_and_motion": "Bi 45%, O 36%, Ba 18%"}, {"frequency_cm-1": 102, "symmetry": "A1g", "area_percent_of_strongest": 2, "kinetic_energy_and_motion": "Bi 91%"}, {"frequency_cm-1": 137, "symmetry": "A1g", "area_percent_of_strongest": 2, "kinetic_energy_and_motion": "Ba 96%"}, {"frequency_cm-1": 139, "symmetry": "Eg", "area_percent_of_strongest": 6, "kinetic_energy_and_motion": "O 72%, Bi 18%; stretches Bi–O"}, {"frequency_cm-1": 173, "symmetry": "Eg", "area_percent_of_strongest": "<1", "kinetic_energy_and_motion": "O 90%"}, {"frequency_cm-1": 202, "symmetry": "B1g", "area_percent_of_strongest": 10, "kinetic_energy_and_motion": "O 100%"}, {"frequency_cm-1": 225, "symmetry": "Eg", "area_percent_of_strongest": 19, "kinetic_energy_and_motion": "O 97%; stretches Bi–O"}, {"frequency_cm-1": 292, "symmetry": "A1g", "area_percent_of_strongest": 100, "kinetic_energy_and_motion": "O 94%"}, {"frequency_cm-1": 571, "symmetry": "A1g", "area_percent_of_strongest": 36, "kinetic_energy_and_motion": "O 95%; stretches Bi–O"}], "optical_modes_by_where_symmetry_allows_them": {"Raman": "4A1g + B1g + 5Eg", "infrared": "4A2u + 5Eu", "neither Raman nor infrared": "B2u"}, "mean_electronic_permittivity": 5.7}, "structure": {"cell": {"a": 4.569, "c": 20.377}, "sites": [["Ba", "2a", 0, 0, 0], ["Ba", "4e", 0, 0, 0.1808], ["Bi", "4e", 0, 0, 0.4067], ["O", "4e", 0, 0, 0.3041], ["O", "8g", 0, 0.5, 0.0927]], "relaxed_in": "r²SCAN", "starting_structure": "a calculated one, made by putting other elements into a structure from the Materials Project or the Crystallography Open Database and relaxing it with the learned potential PET-OMat"}, "ground_state": {"method": "r²SCAN", "program": "dft", "energy_above_hull_meV_per_atom": 42, "magnetic_order": "none"}, "notes_on_the_results": {"notes": ["Its lines under 50 cm⁻¹ aren't counted among the strongest, in the shares or in the efficiencies. They lie close to the laser's own line, and their areas go nearly as the inverse square of an unsure frequency. As calculated, and in percent of the strongest line above 50 cm⁻¹, the area is under 1 at 42 cm⁻¹.", "In the vibration at 292 cm⁻¹, with the largest move of an atom taken as 0.1 Å, the first-order changes of length include 0.00 to +0.02 Å for Bi–O (2.09 to 2.28 Å long, and changing most at 2.09) and −0.06 to +0.07 Å for Ba–O (2.51 to 2.96 Å long, and changing most at 2.91).", "For the three strongest lines above 50 cm⁻¹, the sites with at least 15% of the kinetic energy are: O2 (90%) in the A1g line at 292 cm⁻¹; O1 (93%) in the A1g line at 571 cm⁻¹; O2 (49%) and O1 (47%) in the Eg line at 225 cm⁻¹. An element's sites are numbered in the structure's order.", "With a least direct gap of only 1.29 eV in r²SCAN, the Raman strengths are rough, and in our test a gap of 1.2 eV gave ZnO the wrong strongest line. They grow fast as a gap narrows, so any error in the gap shows in them, and a laser of 2.33 eV that is near the real gap, or above it, gives other strengths, by resonance.", "Its harmonic spectrum, by frozen waves, has a mode of 97i cm⁻¹ at q = (1/2, 1/2, 0), so the crystal may distort at 0 K, and all of this is for the undistorted structure.", "The remaining notes are on the crystal's structure and ground state.", "The crystal lies 42 meV per atom above another structure of this formula, one built by analogy with a form of Ba₃Sb₂O₆, in space group P-1.", "At its size, the gap in r²SCAN is typically 20 to 40% too narrow, by our tests, and can be under half the real one."]}, "run_times": {"this_property": ["r²SCAN DFPT Γ-point phonons, permittivity and Born charges with their ground state (11 atoms, 100 k-points, further k-points of its own for the field's response): 53 s on 16 vCPUs (AMD EPYC).", "r²SCAN DFPT Γ-point phonons with their ground state (11 atoms, 512 k-points): 86 s on 16 vCPUs (AMD EPYC).", "r²SCAN DFPT Raman tensors and χ⁽²⁾ with their ground state (11 atoms, 5×5×5 k-mesh, 11×11×11 k-mesh for the density and further k-points of its own for the field's response): 5.0 min on 16 vCPUs (Intel Xeon).", "Together these used 1.9 vCPU-hours."]}}